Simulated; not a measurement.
{"material": "ZnO with Ca on 8.33% of the cation sites, as a (0001) film at -3% biaxial strain", "series": ["ZnO with 4 X on cation sites, in a cell of 48 formula units, as a film at -3% strain: the element X changes", "ZnO with 4 Ca on cation sites, in a cell of 48 formula units, as a film: the strain changes", "ZnO with n Ca on cation sites, in a cell of 48 formula units, as a film at -3% strain: the number n changes"], "method": "Plane-wave PAW DFT in our DFT code, with static nuclei, in a neutral periodic cell of 48 formula units, Zn44Ca4O48. Structures were searched with the learned potential PET-MAD, which also proposed the steps, and relaxed on r²SCAN+rVV10's forces at the k-point (¼, ¼, ¼). Values in r²SCAN, PBEsol and LDA are each relaxed again in that functional, on its own lattice, and HSE06's are single points on the r²SCAN+rVV10 structures. Energies, gaps and charges are taken on four k-points that include Γ, after a search for lower electronic states, which also tries spin in the main method, and in the others if the gap is narrow. A gap is between the last filled and the first empty level there, a defect's included. The smooth cutoff is centred at 570 eV, or 510 eV in HSE06. The film is a bulk cell with no surfaces, whose plane is held at this strain from the same composition's stress-free wurtzite phase (positive is tensile). Its height is free. The cations are in one fixed quasi-random arrangement. Coordinations are Hoppe's effective ones, with their weighted bond lengths. The dopants' and vacancies' sites aren't searched again in the reversed state, so it can differ in energy. Uniform reversal is a climbing elastic band on which the columns of atoms along c are held in step. The atoms are otherwise free. A barrier is its top over the starting state. That top wasn't tested for a second unstable direction, so a lower way may lie beside it. The polarisation is half the charge that a reversal moves along c, by Berry phases. Those phases, and the images' and the reversed state's energies, are at (¼, ¼, ¼). The steepest slope is the field along c at which the band's own path would run downhill throughout. Nothing is relaxed in a field, so it only estimates the intrinsic coercive field. Real films switch by nuclei and moving walls, at lower fields. The free path holds no atoms, and its barrier depends on the cell's size. It was searched with PET-MAD, on which its way between the saddles rests. The other methods have only the saddle that is highest in the main one.", "known_errors": ["The checks against measurements give mean differences, for r²SCAN+rVV10 unless another method is named. Our marks were set beforehand. A value's is in brackets, and changes between compositions or stresses have to be within 50% of their size, with 80% going the right way.", "The polarisation, against the remanent one of AlScN, AlBN, AlYN, AlGdN, GaScN and ZnMgO films: 7% off on 15 values (mark 10%); the changes are 37% off; 6 of 6 go the right way. This met our marks.", "The steepest slope of a uniform reversal's energy against its polarisation, in stress-free cells, against alloy films' coercive fields: 4.0 times as large on 9 values (mark 50%). This missed our marks. In clamped AlScN it's 6 times. Films switch by nuclei and moving walls.", "That slope's relative changes, against those of coercive fields: the changes are 39% off; 12 of 14 go the right way. This met our marks.", "Barriers have no measured values. Other dopants weren't checked, nor the effects of vacancies.", "VASP's r²SCAN+rVV10 differs by 1% on 6 barriers (of 228 meV per formula unit on average).", "In undoped crystals, on 24 barriers (of 409 meV per formula unit on average), the differences from the RPA are 3% for r²SCAN+rVV10, 4% for r²SCAN, 8% for PBEsol, 4% for LDA and 2% for HSE06.", "The free path is searched twice, the second time harder, and the lower sound one is kept. ", "Our DFT code warns that the Berry phases' mesh is coarse, but 2×2×4 k-points changed 7 polarisations by 0.2% at most.", "Another quasi-random arrangement of the dopants changed 12 uniform barriers by 4% on average, and 19 meV per formula unit at most."], "starting_state": {"r²SCAN+rVV10": {"a_A": 3.173, "c_A": 5.387, "c_over_a": 1.698, "mean_u": 0.3665, "least_and_most_buckling_of_a_column_A": [0.6, 0.76], "volume_per_cation_site_A3": 23.48, "by_element": {"Zn": {"coordination": 4.0, "bond_A": 1.954, "bader_charge_e": 1.28}, "Ca": {"coordination": 4.0, "bond_A": 2.177, "bader_charge_e": 1.52}, "O": {"coordination": 3.9, "bond_A": 1.962, "bader_charge_e": -1.3}}, "mean_stress_in_the_plane_GPa": -5.9}, "gap_eV": {"r²SCAN+rVV10": 1.41, "HSE06": 2.74}}, "uniform_reversal": {"by the layered hexagonal structure": {"motion": "Each buckled layer flattens, and buckles the other way.", "barrier_meV_per_formula_unit": {"r²SCAN+rVV10": 340.6, "r²SCAN": 329.2, "PBEsol": 314.1, "LDA": 345.2, "HSE06": 349.4}, "polarisation_uC_per_cm2": {"r²SCAN+rVV10": 94.8, "r²SCAN": 93.9, "PBEsol": 94.9, "LDA": 97.8}, "reversed_state's_energy_meV_per_formula_unit": {"r²SCAN+rVV10": 0.2, "r²SCAN": 0.2, "PBEsol": 0.1, "LDA": 0.1}, "no_field": "In r²SCAN+rVV10, r²SCAN, PBEsol and LDA the band takes another way, or is too irregular for one.", "r²SCAN+rVV10": {"anions'_mean_travel_against_the_cations_A": 1.438, "effective_charge_of_an_anion_over_that_travel_e": -1.93, "images": {"charge_switched_uC_per_cm2": [0.0, 0.3, 0.6, 1.4, 2.9, 7.4, 18.1, 32.9, 47.6, 64.7, 82.6, 89.9, 95.3, 95.8, 105.7, 116.0, 127.5, 140.0, 153.2, 167.2, 179.2, 185.5, 187.7, 188.8, 189.4, 189.6, 189.7], "energy_meV_per_formula_unit": [0.0, 2.1, 7.5, 17.7, 33.4, 61.8, 118.3, 201.8, 271.4, 317.6, 330.4, 333.9, 340.1, 340.2, 341.0, 337.4, 319.8, 279.9, 216.6, 137.0, 71.9, 36.6, 16.9, 5.7, 1.3, 0.5, 0.2], "largest_force_left_eV_per_A": 0.06}}, "top": {"r²SCAN+rVV10": {"a_A": 3.173, "c_A": 5.466, "c_over_a": 1.723, "mean_u": 0.5191, "least_and_most_buckling_of_a_column_A": [-0.11, -0.09], "volume_per_cation_site_A3": 23.83, "by_element": {"Zn": {"coordination": 3.4, "bond_A": 1.891, "bader_charge_e": 1.27}, "Ca": {"coordination": 4.7, "bond_A": 2.241, "bader_charge_e": 1.55}, "O": {"coordination": 3.2, "bond_A": 1.896, "bader_charge_e": -1.29}}, "mean_stress_in_the_plane_GPa": -13.5}, "gap_eV": {"r²SCAN+rVV10": 1.35, "HSE06": 2.65}}}}, "lowest_free_path_found": {"search": "PET-MAD relaxed 10 paths, towards 1 reversed state. The one that was kept, by its r²SCAN+rVV10 top, began as the route by the layered hexagonal structure, taken by single columns. It has 21 high summits in PET-MAD, of which r²SCAN+rVV10 refined 1.", "barrier_meV_per_formula_unit": {"r²SCAN+rVV10": 66.7, "r²SCAN": 59.9, "PBEsol": 57.6, "LDA": 66.3, "HSE06": 54.1}, "r²SCAN+rVV10": {"barrier_eV_per_cell": 3.2, "barrier_over_the_lowest_uniform_one": 0.2, "columns_at_the_top": {"under a fifth of the way": 15, "on their way": 1, "over four fifths of the way": 8}}, "top": {"r²SCAN+rVV10": {"a_A": 3.173, "c_A": 5.518, "c_over_a": 1.739, "mean_u": 0.4549, "least_and_most_buckling_of_a_column_A": [-0.8, 0.83], "volume_per_cation_site_A3": 24.06, "by_element": {"Zn": {"coordination": 3.9, "bond_A": 1.948, "bader_charge_e": 1.28}, "Ca": {"coordination": 4.1, "bond_A": 2.194, "bader_charge_e": 1.54}, "O": {"coordination": 3.8, "bond_A": 1.957, "bader_charge_e": -1.3}}, "mean_stress_in_the_plane_GPa": -6.7}, "gap_eV": {"r²SCAN+rVV10": 1.38, "HSE06": 2.73}}}, "changes": {"from": "ZnO with Ca on 8.33% of the cation sites, as a (0001) film at 0% biaxial strain", "the barrier to uniform reversal by the layered hexagonal structure, in meV per formula unit": {"r²SCAN+rVV10": 121.4, "r²SCAN": 111.6, "PBEsol": 96.9, "LDA": 110.3, "HSE06": 97.2, "methods_agree_on_the_sign": "yes"}, "the barrier on the lowest free path found, in meV per formula unit": {"r²SCAN+rVV10": 7.6, "r²SCAN": 6.2, "PBEsol": 5.4, "LDA": 6.8, "HSE06": 3.5, "methods_agree_on_the_sign": "yes"}, "the polarisation that reverses by the layered hexagonal structure, in μC/cm²": {"r²SCAN+rVV10": 14.1, "r²SCAN": 13.6, "PBEsol": 13.5, "LDA": 14.1, "methods_agree_on_the_sign": "yes"}}, "r²SCAN+rVV10_structure_at_the_top_by_the_layered_hexagonal_structure": {"cell_A": [[9.519, 0.0, 0.0], [0.0, 10.992, 0.0], [0.0, 0.0, 10.931]], "fractional_positions": {"Zn": "0.0084 0.0116 0.9278; 0.1523 0.2654 0.9480; 0.0133 0.1716 0.1889; 0.1687 0.4286 0.2481; 0.0120 0.9965 0.4418; 0.1654 0.2467 0.4597; 0.9883 0.1675 0.6828; 0.1703 0.4120 0.7016; 0.0029 0.5068 0.0010; 0.1528 0.7576 0.9480; 0.9959 0.6827 0.2213; 0.1741 0.9223 0.1579; 0.9968 0.4977 0.4631; 0.1389 0.7425 0.4511; 0.9897 0.6533 0.7394; 0.1583 0.9050 0.6776; 0.3345 0.0176 0.9269; 0.4850 0.2484 0.9984; 0.3263 0.1681 0.2443; 0.4907 0.4147 0.2214; 0.5073 0.2356 0.4440; 0.3290 0.1486 0.6619; 0.3262 0.5062 0.9666; 0.4981 0.7608 0.9473; 0.3222 0.6782 0.2129; 0.5042 0.9210 0.1894; 0.5116 0.7455 0.5323; 0.3157 0.6776 0.7290; 0.5100 0.9254 0.7113; 0.6738 0.0142 0.9255; 0.8242 0.2593 0.9613; 0.6717 0.1562 0.1930; 0.8338 0.4151 0.2075; 0.7067 0.9974 0.4682; 0.8413 0.2396 0.4164; 0.6575 0.1701 0.6936; 0.8428 0.4136 0.7259; 0.6630 0.5103 0.9994; 0.8168 0.7584 0.9743; 0.8542 0.9184 0.2129; 0.6725 0.4771 0.4803; 0.8283 0.7441 0.5015; 0.6654 0.6555 0.7356; 0.8480 0.9128 0.7182", "Ca": "0.3537 0.9468 0.4253; 0.5052 0.3969 0.7493; 0.3531 0.5195 0.4844; 0.6541 0.6828 0.2531", "O": "0.9993 0.0101 0.1524; 0.1600 0.2572 0.2554; 0.9964 0.1564 0.4853; 0.1665 0.4180 0.4508; 0.0165 0.0057 0.7370; 0.1686 0.2471 0.6712; 0.9874 0.1866 0.9058; 0.1716 0.4191 0.0195; 0.9995 0.5141 0.2166; 0.1590 0.7467 0.1561; 0.0006 0.6527 0.5274; 0.1390 0.8925 0.3795; 0.0118 0.4844 0.7669; 0.1462 0.7584 0.7625; 0.9787 0.6682 0.9527; 0.1765 0.9285 0.9761; 0.3375 0.0026 0.2158; 0.4972 0.2478 0.2049; 0.3358 0.1533 0.4459; 0.5191 0.3848 0.5250; 0.3289 0.9778 0.6526; 0.4815 0.2015 0.7565; 0.3105 0.1747 0.9803; 0.4945 0.4185 0.9613; 0.3430 0.5166 0.2674; 0.4587 0.7798 0.2751; 0.3163 0.7154 0.5206; 0.5535 0.9088 0.5112; 0.3288 0.5087 0.7012; 0.5024 0.7458 0.7237; 0.3321 0.6715 0.9422; 0.4975 0.9269 0.9094; 0.6792 0.9831 0.1763; 0.8416 0.2432 0.2292; 0.6699 0.1497 0.4070; 0.8381 0.4094 0.4343; 0.6834 0.0084 0.7371; 0.8174 0.2586 0.6680; 0.6634 0.1709 0.9991; 0.8328 0.4182 0.0187; 0.6583 0.4945 0.2056; 0.8544 0.7705 0.2960; 0.6592 0.6460 0.4734; 0.8644 0.9144 0.5219; 0.6939 0.5017 0.7934; 0.8253 0.7422 0.6994; 0.6502 0.6865 0.0313; 0.8389 0.9177 0.9288"}}, "run_times": ["one route's r²SCAN+rVV10 relaxations and elastic bands in our DFT code, with starts and steps from PET-MAD (96 atoms): 4,820 s on 8 vCPUs (AMD EPYC 9755).", "a search for paths with PET-MAD, and its r²SCAN+rVV10 saddles in our DFT code, 2 runs (96 atoms): 1,779 to 3,173 s each on 16 vCPUs (AMD EPYC, Intel Xeon 6975P-C).", "r²SCAN+rVV10 single points in our DFT code, with a search for lower electronic states and Bader charges (96 atoms): 525 s on 8 vCPUs (AMD EPYC 9755).", "the phases, bands and saddle relaxed again in r²SCAN, in our DFT code, with steps from PET-MAD (96 atoms): 1,633 s on 8 vCPUs (AMD EPYC 9755).", "r²SCAN single points in our DFT code, with a search for lower electronic states (96 atoms): 104 s on 8 vCPUs (AMD EPYC 9755).", "the phases, bands and saddle relaxed again in PBEsol, in our DFT code, with steps from PET-MAD (96 atoms): 2,965 s on 8 vCPUs (AMD EPYC 9755).", "PBEsol single points in our DFT code, with a search for lower electronic states (96 atoms): 95 s on 8 vCPUs (AMD EPYC 9755).", "the phases, bands and saddle relaxed again in LDA, in our DFT code, with steps from PET-MAD (96 atoms): 1,230 s on 8 vCPUs (AMD EPYC 9755).", "LDA single points in our DFT code, with a search for lower electronic states (96 atoms): 73 s on 8 vCPUs (AMD EPYC 9755).", "HSE06 single points in our DFT code, with a search for lower electronic states (96 atoms): 30 s on one H100.", "r²SCAN+rVV10 single points in our DFT code, with a search for lower electronic states and Berry phases (96 atoms): 520 s on 8 vCPUs (AMD EPYC 9755).", "r²SCAN single points in our DFT code, with a search for lower electronic states and Berry phases (96 atoms): 396 s on 8 vCPUs (AMD EPYC 9755).", "PBEsol single points in our DFT code, with a search for lower electronic states and Berry phases (96 atoms): 319 s on 8 vCPUs (AMD EPYC 9755).", "LDA single points in our DFT code, with a search for lower electronic states and Berry phases (96 atoms): 297 s on 8 vCPUs (AMD EPYC 9755)."]}